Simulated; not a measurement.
{"formula": "V0.5Ta0.5B", "space_group": "Cmcm", "property": "random alloy", "of": {"alloy": "V1-xTaxB", "x": 0.5}, "method": {"name": "r²SCAN on a special quasirandom cell of 60 atoms, at 0 K and without the entropy of mixing", "program": "The DFT code, and icet 4.0 for the arrangement", "known_error": "We have no test on such alloys, and in our tests on eight alloys of two metals, the mixing energy missed the measured or fitted one by 17 meV per atom on average, and by 48 in Cu–Au."}, "notes": ["Neither end member was found to have moments, and the cell was calculated without spin.", "The formation energy is relative to bcc V, bcc Ta and α-rhombohedral B."], "structure": {"cell": {"a": 3.175, "b": 8.386, "c": 3.063}, "sites": [[{"V": 0.5, "Ta": 0.5}, "4c", 0, 0.146, 0.25], ["B", "4c", 0, 0.4393, 0.25]], "relaxed_in": "r²SCAN", "starting_structure": "one between the relaxed VB and TaB, both begun in the structure of VB, which is a measured one from the Crystallography Open Database"}, "values": {"mixing_energy_meV_per_atom": 51.1, "interaction_parameter_eV_per_shared_site": 0.409, "formation_energy_eV_per_atom": -0.85, "density_g_per_cm3": 10.32, "volume_Å3_per_atom": 10.2, "volume_above_vegards_law_percent": 1.4}, "ground_state": {"method": "r²SCAN", "program": "dft", "energy_above_hull_meV_per_atom": 51}, "notes_on_the_results": {"notes": ["The mixing energy takes the end members on the cell's own k-points, and would be 51.1 meV per atom with them on their usual meshes. In our tests on small cells of metals, the k-points left errors of up to 4 meV per atom in the mixing energy.", "The structure is the supercell's average, in VB's symmetry, and the atoms lie up to 0.09 Å from its sites. A learned potential took the relaxation's first steps, and DFT finished it.", "Another structure of this formula, one from Alexandria in space group Amm2, lies 21 meV per atom below the crystal. That structure has a formation energy of −0.871 eV per atom and 10.2 Å³ per atom, and is listed with 4 atoms in its primitive cell. On its own mesh of k-points, that structure's gap is zero in r²SCAN."]}, "run_times": {"this_property": ["r²SCAN single point, 14 runs: from 2 s (4 atoms, 864 k-points, light settings) to 30 s (4 atoms, 864 k-points, spin-polarised, light settings) on 4 vCPUs, summing to 2.5 min.", "r²SCAN single point, 4 runs: from 15 s (8 atoms, 486 k-points, spin-polarised, light settings) to 8.2 min (60 atoms, 180 k-points) on 16 vCPUs (Intel Xeon), summing to 9.0 min.", "r²SCAN relaxation, 2 runs (4 atoms): 8 s (1,056 k-points, 5 steps) and 32 s (864 k-points, 6 steps) on 4 vCPUs.", "r²SCAN relaxation, 3 runs: from 16 s (4 atoms, 4,480 k-points, 6 steps) to 8.2 min (60 atoms, 80 k-points, 5 steps) on 16 vCPUs (AMD EPYC), summing to 8.8 min.", "r²SCAN single point with band energies, 2 runs (4 atoms): 17 s (1,200 k-points, bands at 876 k-points) and 18 s (972 k-points, bands at 704 k-points) on 4 vCPUs.", "The learned potential PET-MAD, first guess at the structure, which DFT may not use (4 atoms): 10 s on 4 vCPUs (AMD EPYC).", "The learned potential PET-MAD, relaxations of the shaken end members, with the choice of their supercell (60 atoms): 25 s on 4 vCPUs (AMD EPYC).", "icet and the learned potential PET-MAD, search for a special quasirandom structure, and its relaxation to start DFT from (60 atoms): 33 s on 4 vCPUs (AMD EPYC).", "Together these used 5.1 vCPU-hours.", "Its runs, timed or not, include those on its pure end members."]}}